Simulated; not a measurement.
{"material": "amorphous Si₀.₉Al₀.₁O₀.₄₃N₁.₀₁ on 4H-SiC", "family": "amorphous insulators on GaN and silicon carbide", "design": {"channel": "4H-SiC", "host": "Si", "guest": "Al", "share": 0.1, "nitrogen": 0.7}, "what": "one cell of amorphous Si₀.₉Al₀.₁O₀.₄₃N₁.₀₁", "formula": "Al5N53O22Si47", "method": "Quenched from the melt with the learned potential PET-MAD, which also gave the vibrations, and relaxed with its cell in r²SCAN (our DFT code). The gap with vibrations is from one snapshot, so its difference from the gap at rest is noisy. A gap is at Γ. It passes over one filled level for every 20 anions, and up to as many empty ones that are spread over fewer than ten atoms. The optical permittivity is from r²SCAN in VASP.", "check_against_measurements": {"summary": "Barriers for holes were compared with 18 photoemission values from three groups, mostly of simple oxides on GaN. A change of insulator within one group's values was 0.63 eV off, against 1.03 eV for predicting no change, but among the metal oxides alone it was hardly better than predicting no change. Barriers for electrons failed the same check (1.6 eV off, no better than no change), and oxynitrides, the interface's own dipole and the other properties are unchecked.", "properties": {"barrier for holes": {"bar": "missed, with an error in a change of 0.63 eV, where 0.5 was allowed and predicting no change gives 1.03", "least_change_taken_as_resolved": "0.65 eV"}}, "failed": {"barrier for electrons": "an error in a change of 1.63 eV, against a bar of 0.50 and 1.60 for predicting no change"}}, "known_limit": "Against 12 measured cases on GaN and SiC, ten of this method's conduction edges were within about 0.8 eV, as often high as low. MgO's was about 3 eV too low, and that of an oxide of Al and Ti 1.5 eV too high. So a change in the barrier for electrons between insulators was no better than predicting none.", "caveats": ["By our own rule, a cell is partly crystallised if its cations' strongest Bragg peak is over half a perfect crystal's. Glassy ones have 0.15 to 0.4 of it, and some lie between.", "The hybrid's gaps of these glasses can miss those of real films by about 2 eV either way. Silica's is 9.9 eV against a measured 8.9 (Afanas'ev and Stesmans, 2000), and MgO's barriers on GaN are 2.3 eV for holes and 0.1 for electrons, against a measured 1.2 and 2.8 (Supardan and colleagues, 2019)."], "quench_ps": 14.4, "partly_crystallised": false, "density_g_cm3": 2.552, "optical_permittivity_zz": 3.194, "gap_ev": {"r2scan": 3.435, "hse06": 4.345, "dielectric_dependent_pbe0": 5.636, "dielectric_dependent_pbe0_with_vibrations": 5.598}, "cations": {"Al": {"anions_around": 3.8, "median_bond_angstrom": 1.873}, "Si": {"anions_around": 3.957, "median_bond_angstrom": 1.718}}, "largest_force_left_ev_angstrom": 0.028, "structure_from_learned_potential": {"lattice_angstrom": [[11.851, 0.0, 0.0], [0.0, 11.851, 0.0], [0.0, 0.0, 11.851]], "sites_fractional": [["Si", 0.2774, 0.648, 0.9665], ["N", 0.3534, 0.3216, 0.7598], ["N", 0.3354, 0.5138, 0.9404], ["O", 0.7937, 0.9989, 0.9222], ["N", 0.7834, 0.8007, 0.2291], ["N", 0.1732, 0.627, 0.0714], ["N", 0.6712, 0.0657, 0.581], ["Si", 0.5913, 0.7372, 0.4733], ["N", 0.2873, 0.0859, 0.1468], ["Si", 0.2034, 0.1537, 0.2619], ["O", 0.3755, 0.6628, 0.7267], ["N", 0.1895, 0.0949, 0.3829], ["N", 0.0371, 0.8126, 0.1969], ["N", 0.1659, 0.1837, 0.7695], ["Si", 0.9179, 0.7162, 0.7266], ["N", 0.0096, 0.8243, 0.7487], ["Si", 0.3146, 0.7826, 0.7596], ["Si", 0.0956, 0.2765, 0.851], ["Si", 0.6798, 0.7587, 0.8297], ["Si", 0.9159, 0.743, 0.2493], ["N", 0.3536, 0.3141, 0.0089], ["Si", 0.217, 0.5712, 0.4235], ["Si", 0.0478, 0.1609, 0.0656], ["Si", 0.664, 0.968, 0.9678], ["Si", 0.2957, 0.3851, 0.8802], ["Si", 0.4128, 0.8888, 0.3626], ["Si", 0.7829, 0.3383, 0.2825], ["O", 0.4815, 0.7749, 0.3975], ["N", 0.5846, 0.0559, 0.8784], ["Si", 0.5391, 0.3018, 0.0119], ["Si", 0.0714, 0.7517, 0.8597], ["Si", 0.6364, 0.1466, 0.1342], ["O", 0.1057, 0.441, 0.2172], ["N", 0.6842, 0.2319, 0.0102], ["Si", 0.3887, 0.4501, 0.0607], ["Si", 0.0057, 0.9027, 0.0882], ["Al", 0.6328, 0.9973, 0.4293], ["N", 0.5025, 0.1943, 0.1083], ["O", 0.3773, 0.0963, 0.7829], ["O", 0.7296, 0.0061, 0.3215], ["Si", 0.444, 0.0079, 0.8591], ["N", 0.6717, 0.6525, 0.3934], ["Si", 0.6993, 0.1994, 0.6317], ["N", 0.308, 0.2639, 0.247], ["Si", 0.8577, 0.5242, 0.1022], ["O", 0.9984, 0.6282, 0.8154], ["Al", 0.0058, 0.3332, 0.242], ["N", 0.8254, 0.2624, 0.5915], ["O", 0.4914, 0.9977, 0.3845], ["N", 0.2451, 0.8438, 0.6535], ["Si", 0.8497, 0.3066, 0.7329], ["Si", 0.1599, 0.132, 0.5108], ["O", 0.5774, 0.6722, 0.8073], ["Si", 0.6543, 0.514, 0.4145], ["Al", 0.4278, 0.7197, 0.1699], ["N", 0.8804, 0.9676, 0.1278], ["N", 0.7218, 0.482, 0.5417], ["N", 0.8032, 0.6858, 0.8126], ["O", 0.0889, 0.5806, 0.4724], ["Si", 0.5931, 0.4274, 0.5843], ["O", 0.5326, 0.4656, 0.4662], ["O", 0.9472, 0.4382, 0.5418], ["Si", 0.676, 0.9319, 0.6241], ["Si", 0.7629, 0.941, 0.2059], ["N", 0.2714, 0.4427, 0.4184], ["N", 0.9746, 0.2518, 0.7752], ["N", 0.6599, 0.0048, 0.1112], ["O", 0.696, 0.8681, 0.7395], ["Si", 0.8904, 0.0453, 0.0087], ["Al", 0.0969, 0.8995, 0.6463], ["Si", 0.4695, 0.8212, 0.9486], ["N", 0.6722, 0.4315, 0.2965], ["N", 0.9053, 0.1857, 0.0289], ["N", 0.8425, 0.4569, 0.7408], ["O", 0.2936, 0.8792, 0.4301], ["Si", 0.1901, 0.5438, 0.1892], ["O", 0.2837, 0.6668, 0.4979], ["N", 0.0813, 0.0436, 0.6087], ["Si", 0.3063, 0.3943, 0.2971], ["N", 0.7341, 0.2202, 0.21], ["Si", 0.0037, 0.6836, 0.4909], ["N", 0.5321, 0.4299, 0.0784], ["N", 0.5226, 0.4795, 0.7002], ["Si", 0.9358, 0.3055, 0.5023], ["O", 0.1616, 0.3978, 0.8533], ["N", 0.0215, 0.7894, 0.988], ["N", 0.6521, 0.8619, 0.5088], ["Si", 0.2399, 0.7933, 0.5208], ["N", 0.8808, 0.4898, 0.9696], ["Si", 0.4964, 0.3433, 0.7443], ["N", 0.2157, 0.7301, 0.861], ["N", 0.9082, 0.6516, 0.599], ["Si", 0.0535, 0.1709, 0.6752], ["N", 0.5486, 0.2941, 0.8686], ["N", 0.0595, 0.2411, 0.5449], ["Si", 0.5028, 0.6205, 0.7041], ["O", 0.2815, 0.1652, 0.5837], ["O", 0.9305, 0.7154, 0.3825], ["N", 0.9483, 0.6236, 0.1639], ["N", 0.3245, 0.4858, 0.1829], ["N", 0.3893, 0.8661, 0.218], ["N", 0.7304, 0.5766, 0.1353], ["O", 0.5495, 0.6773, 0.5896], ["O", 0.2034, 0.6304, 0.2956], ["N", 0.0414, 0.0228, 0.0109], ["Si", 0.8496, 0.5102, 0.6024], ["Si", 0.6485, 0.1896, 0.8711], ["N", 0.0802, 0.2, 0.1977], ["Si", 0.363, 0.9692, 0.1253], ["Si", 0.3602, 0.213, 0.1215], ["N", 0.6211, 0.8296, 0.9472], ["Al", 0.6822, 0.6869, 0.2399], ["N", 0.7449, 0.2102, 0.7725], ["N", 0.4235, 0.8659, 0.8153], ["N", 0.4232, 0.9567, 0.9998], ["Si", 0.0515, 0.7012, 0.0984], ["O", 0.0915, 0.7957, 0.5174], ["N", 0.8667, 0.3808, 0.16], ["Si", 0.8691, 0.5513, 0.8504], ["N", 0.9017, 0.3136, 0.3622], ["Si", 0.6113, 0.5092, 0.1716], ["Si", 0.8071, 0.2669, 0.0875], ["O", 0.1131, 0.2444, 0.9817], ["N", 0.3936, 0.7211, 0.0174], ["Si", 0.2963, 0.1909, 0.7172], ["N", 0.5798, 0.2891, 0.6305], ["N", 0.5369, 0.6283, 0.2068]]}, "structure_after_r2scan": {"lattice_angstrom": [[11.762, -0.071, -0.056], [-0.071, 11.756, -0.052], [-0.056, -0.052, 11.996]], "sites_fractional": [["Si", 0.278, 0.6483, 0.9681], ["N", 0.353, 0.3202, 0.7619], ["N", 0.3353, 0.5134, 0.9421], ["O", 0.7955, 0.9979, 0.9226], ["N", 0.7851, 0.8019, 0.2303], ["N", 0.1747, 0.6284, 0.0724], ["N", 0.6711, 0.065, 0.5796], ["Si", 0.5896, 0.7353, 0.4719], ["N", 0.2849, 0.0848, 0.1469], ["Si", 0.2044, 0.1545, 0.2624], ["O", 0.3715, 0.66, 0.7242], ["N", 0.1885, 0.0974, 0.3825], ["N", 0.0395, 0.8163, 0.1962], ["N", 0.1647, 0.1803, 0.7695], ["Si", 0.9189, 0.7159, 0.7275], ["N", 0.0117, 0.8251, 0.7514], ["Si", 0.3136, 0.7805, 0.7602], ["Si", 0.0956, 0.2733, 0.8509], ["Si", 0.6793, 0.7591, 0.8271], ["Si", 0.9189, 0.7454, 0.2496], ["N", 0.3556, 0.3122, 0.0081], ["Si", 0.2162, 0.5734, 0.421], ["Si", 0.0501, 0.164, 0.066], ["Si", 0.665, 0.9677, 0.9669], ["Si", 0.2958, 0.3844, 0.8805], ["Si", 0.411, 0.8887, 0.3623], ["Si", 0.7838, 0.3382, 0.2816], ["O", 0.4808, 0.7745, 0.3947], ["N", 0.5843, 0.0562, 0.8803], ["Si", 0.5354, 0.3006, 0.0102], ["Si", 0.0722, 0.753, 0.862], ["Si", 0.6367, 0.1458, 0.1311], ["O", 0.1042, 0.4438, 0.2175], ["N", 0.6843, 0.232, 0.0096], ["Si", 0.3892, 0.4507, 0.0614], ["Si", 0.0062, 0.9044, 0.0888], ["Al", 0.6338, 0.9965, 0.4287], ["N", 0.5018, 0.192, 0.1064], ["O", 0.3768, 0.0938, 0.7838], ["O", 0.7271, 0.0069, 0.3191], ["Si", 0.4433, 0.0067, 0.8613], ["N", 0.6715, 0.6505, 0.395], ["Si", 0.6984, 0.1988, 0.6326], ["N", 0.3123, 0.2643, 0.247], ["Si", 0.8579, 0.5253, 0.1032], ["O", 0.9981, 0.6273, 0.8173], ["Al", 0.0066, 0.3341, 0.2444], ["N", 0.825, 0.2622, 0.5923], ["O", 0.4911, 0.9987, 0.3851], ["N", 0.2465, 0.8449, 0.6552], ["Si", 0.8498, 0.3068, 0.7324], ["Si", 0.1582, 0.1323, 0.5097], ["O", 0.5756, 0.6727, 0.8013], ["Si", 0.6537, 0.5109, 0.4148], ["Al", 0.4288, 0.7197, 0.1715], ["N", 0.8811, 0.9695, 0.128], ["N", 0.7201, 0.4806, 0.5421], ["N", 0.8031, 0.6862, 0.8117], ["O", 0.0866, 0.5812, 0.4668], ["Si", 0.5904, 0.4244, 0.5825], ["O", 0.5314, 0.4584, 0.4637], ["O", 0.947, 0.4391, 0.544], ["Si", 0.6756, 0.9312, 0.6228], ["Si", 0.7633, 0.9422, 0.205], ["N", 0.2705, 0.4445, 0.4139], ["N", 0.9747, 0.251, 0.7734], ["N", 0.6605, 0.0032, 0.1087], ["O", 0.6964, 0.8676, 0.7369], ["Si", 0.8914, 0.0468, 0.0099], ["Al", 0.0979, 0.9002, 0.6488], ["Si", 0.4702, 0.8201, 0.9495], ["N", 0.6727, 0.4301, 0.2966], ["N", 0.9071, 0.1885, 0.0287], ["N", 0.8426, 0.4576, 0.7411], ["O", 0.2934, 0.88, 0.4327], ["Si", 0.1907, 0.5461, 0.1893], ["O", 0.2828, 0.6677, 0.4995], ["N", 0.0777, 0.0431, 0.606], ["Si", 0.3101, 0.3963, 0.2958], ["N", 0.7353, 0.2198, 0.2075], ["Si", 0.0023, 0.6841, 0.4904], ["N", 0.5325, 0.4287, 0.0794], ["N", 0.5201, 0.4788, 0.6957], ["Si", 0.9353, 0.3059, 0.5026], ["O", 0.1611, 0.3967, 0.8525], ["N", 0.0236, 0.7907, 0.9894], ["N", 0.6537, 0.8605, 0.5077], ["Si", 0.2403, 0.7946, 0.5234], ["N", 0.876, 0.4911, 0.9707], ["Si", 0.4967, 0.3434, 0.7444], ["N", 0.2164, 0.7292, 0.8624], ["N", 0.9086, 0.6527, 0.5994], ["Si", 0.0525, 0.1708, 0.6734], ["N", 0.5507, 0.2967, 0.868], ["N", 0.0589, 0.2413, 0.5451], ["Si", 0.4993, 0.6202, 0.6992], ["O", 0.2804, 0.1624, 0.5859], ["O", 0.9311, 0.7171, 0.3815], ["N", 0.9504, 0.6255, 0.1642], ["N", 0.3247, 0.4863, 0.1818], ["N", 0.3876, 0.8667, 0.2187], ["N", 0.7318, 0.5765, 0.1394], ["O", 0.5441, 0.6766, 0.5856], ["O", 0.2059, 0.6338, 0.2952], ["N", 0.0428, 0.0245, 0.0132], ["Si", 0.8487, 0.5097, 0.6041], ["Si", 0.6492, 0.1908, 0.8711], ["N", 0.0817, 0.2022, 0.1976], ["Si", 0.3627, 0.9687, 0.1251], ["Si", 0.3601, 0.212, 0.122], ["N", 0.6224, 0.8284, 0.9443], ["Al", 0.6836, 0.6863, 0.2441], ["N", 0.7444, 0.2094, 0.7718], ["N", 0.4223, 0.864, 0.8183], ["N", 0.4224, 0.9568, 0.0009], ["Si", 0.0534, 0.7032, 0.0991], ["O", 0.0907, 0.7965, 0.5201], ["N", 0.868, 0.3823, 0.1617], ["Si", 0.8676, 0.5517, 0.852], ["N", 0.9022, 0.3143, 0.3633], ["Si", 0.6115, 0.5085, 0.1732], ["Si", 0.8079, 0.268, 0.0874], ["O", 0.1165, 0.2442, 0.9805], ["N", 0.3959, 0.7207, 0.0201], ["Si", 0.2958, 0.188, 0.7183], ["N", 0.5783, 0.2869, 0.6321], ["N", 0.5374, 0.6276, 0.2087]]}, "run_times": ["r²SCAN and HSE06 on the channel's crystal in our DFT code (8 atoms): 8 s on 16 vCPUs (Intel Xeon).", "melt, quench and vibrations of the glass with PET-MAD, 6 runs (127 atoms): 2,326 to 2,972 s each on 4 vCPUs (AMD EPYC).", "r²SCAN relaxation of the glass in our DFT code, 6 runs (127 atoms): 97 to 188 s each on 16 vCPUs (AMD EPYC, Intel Xeon).", "levels of the glass in our DFT code, once with HSE06 and twice with dielectric-dependent PBE0, 6 runs (127 atoms): 137 to 743 s each on 16 vCPUs (AMD EPYC, Intel Xeon).", "melt and quench of the insulator on the channel with PET-MAD, 10 runs (299 atoms): 619 to 1,753 s each on 16 vCPUs (AMD EPYC, Intel Xeon).", "r²SCAN relaxation of the stack in our DFT code, 10 runs (395 atoms): 147 to 484 s each on 16 vCPUs (Intel Xeon)."]}